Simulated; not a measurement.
{"property": "core-level binding energies and their shifts (XPS)", "surface": "amorphous InGaZnO₄ with 6.9 OH per nm²", "species": "What this step leaves on the surface.", "step": "Co-reactant's ligand exchange, on amorphous InGaZnO₄ with 6.9 OH per nm²: first SnMe(NMe₂)₃ binds at O–H and loses NMe₂ as HNMe₂; and in this step H₂O replaces the grafted group's NMe₂ with OH, releasing HNMe₂", "equation": "O–SnMe(NMe₂)₂* + H₂O → O–SnMe(NMe₂)(OH)* + HNMe₂", "notation": "A star marks what is bound to the surface. The atoms before a grafted atom count the surface's hydrogens that its ligands have taken, and it may be bonded to more. Me is methyl and NMe₂ is dimethylamido.", "molecules": ["SnMe(NMe₂)₃, tris(dimethylamido)(methyl)tin", "H₂O, water", "HNMe₂, dimethylamine"], "structure_from": "r²SCAN+rVV10 in our DFT code relaxed it, after a search with a learned potential. In that functional the step's energy is -0.51 eV, where a negative one is downhill. That doesn't show that the step occurs, and the product may have lower forms.", "series": ["Core levels after a step on several surfaces: first SnMe(NMe₂)₃ binds at X–H and loses NMe₂ as HNMe₂; and in this step H₂O replaces the grafted group's NMe₂ with OH, releasing HNMe₂, changing the surface", "Core levels after a step on amorphous InGaZnO₄ with 6.9 OH per nm²: first a precursor of Sn binds at O–H and loses NMe₂ as HNMe₂; and in this step H₂O replaces the grafted group's NMe₂ with OH, releasing HNMe₂, changing the rest of the precursor"], "slab": "The slab was cut from a glass that the learned potential PET-MAD-S 1.6 quenched from the melt, and that r²SCAN+rVV10 relaxed to zero stress. Its lower part is held, and carries three split water molecules. That potential placed the water, and annealed the slab, and r²SCAN+rVV10 then chose among several forms. Here its cell has 56 O, 12 Zn, 12 In, 12 Ga, 23 H, Sn, 3 C and N in all, on 1.16 nm², which makes 0.86 of the added species per nm². This is one patch of 1.2 nm² of one glass, whose sites differ from each other and from other patches'. The clean face is metastable, as a rearranged form of a slab of 105 atoms lies about 0.4 eV lower in r²SCAN+rVV10.", "definition": "A binding energy is the energy that takes one electron out of that atom's core shell, with the other electrons relaxed and the nuclei held, as in the main line of an X-ray photoelectron spectrum (XPS). It counts from the clean face's vacuum level, with the substrate's own lines held where they are on the clean face, as spectra are aligned in practice. A measured spectrum counts from the sample's Fermi level, and so lies several eV lower, so it's the distances between the lines here, the substrate's included, that compare with one. A shift is this line less the other, so that a positive one is a higher binding energy. Its initial-state part is the change in the depth of the shell's Kohn–Sham level without a hole, and its final-state part is the rest, which is negative where the hole is better screened. Satellites, multiplets and vibrations are left out.", "method": "Plane-wave PAW DFT in VASP 6.6.1, in r²SCAN, HSE06 and PBEsol, all on that one structure, with a cutoff of 450 eV, real-space projectors, Gaussian smearing of 0.05 eV, the Γ point, and the Coulomb kernel cut off across the vacuum. The PAW files are O, Zn, In_d, Ga_d, H, Sn_d, C and N_GW. Each energy is the difference of two self-consistent total energies, with and without the hole (ΔSCF). The hole is spherical and has no spin, and the rest of the core is frozen. The runs have no spin. The electron leaves the slab. Our own classical correction turns the thin slab, with a hole in every cell, into a thick solid with one hole. It treats the hole as a charge in a layered dielectric (after Komsa and Pasquarello, Phys. Rev. Lett. 110, 095505, 2013), whose permittivity is the slab's own answer to a field in r²SCAN. With a hole the bands' fillings are held, with few or no empty bands, so VASP's warnings of too few bands and of their order are expected. The energy is minimised until a step gains under 3 meV, or for at most 16 steps (twice, if those still gain over 30), in PBEsol from the ground state's orbitals, and then in each other functional from the last one's. That aims at the state which grows out of the ground state, though where the hole pulls an empty level down, electrons can drift into it. Charges are Bader's, from critic2, and count the hole's own. They're only a rough guide to a shift, since a hole makes its atom's basin swell, and the border between two atoms of one element moves easily. So a species' gain of Bader electrons overstates what the hole draws from the slab, most of all where its atom is bonded to the surface. A bond here is a distance within about 0.4 Å of the sum of two covalent radii.", "scale": "The calculation gives only differences, so each functional is made to match one measured line of each element, which no shift depends on: Sn 3d5/2 at 484.9 eV from the Fermi level in white tin (as given by the X-Ray Data Booklet), with HSE06 made to match r²SCAN on SnMe4 gas instead; O 1s at 539.9 eV in H2O gas (as given by Ozaki et al., 2016); N 1s at 405.52 eV in NH3 gas (as given by Jana and Herbert, 2023); C 1s at 290.84 eV in CH4 gas (as given by Wang and Chong, 2025); Ga 2p3/2 at 1116.4 eV from the Fermi level in gallium (as given by the X-Ray Data Booklet), with HSE06 made to match r²SCAN on GaMe3 gas instead; In 3d5/2 at 443.9 eV from the Fermi level in indium (as given by the X-Ray Data Booklet), with HSE06 made to match r²SCAN on InMe3 gas instead; Zn 2p3/2 at 1021.8 eV from the Fermi level in zinc (as given by the X-Ray Data Booklet), with HSE06 made to match r²SCAN on ZnMe2 gas instead. ", "known_errors": "Our lab check was on OH, water and small molecules on oxides, half of them on TiO₂. r²SCAN missed 14 measured shifts between two lines of one element in one sample by 0.30 eV on average, or 11% of their mean size (HSE06 by 0.31 eV and PBEsol by 0.29 eV), and by 1.1 at most, and had the right sign in 14 of the 14 of 0.2 eV or more. It missed 4 distances between lines of unlike elements by 0.34 eV on average, or 0.16% (HSE06 by 0.26 eV and PBEsol by 0.53 eV), and by 0.5 at most. That met our own marks. It had no case like this one, with such a species on this sort of substrate, so these values' errors may be larger. The scale of Sn, Ga, In and Zn is set in a metallic crystal, and carries over to other materials less well. On such scales r²SCAN's binding energies of gases were off from measurements by -0.1 to +0.1 eV for Sn, -1.2 to -0.3 eV for Ti, -1.1 to -0.3 eV for Cr, +0.3 to +0.4 eV for Fe and +0.2 to +0.9 eV for Co (at most 0.3%), and no other element was tested. A distance between such a line and another element's has that error too, and shifts between like compounds should be surer. On the molecules by which we chose the PAW files, r²SCAN's shifts differed on average from those of all-electron PySCF, whose whole core relaxes, by 0.03 eV for Sn (1%; 5 molecules; 0.17 eV in the final-state part alone), 0.03 eV for O (2%; 8 molecules; 0.05 eV in the final-state part alone), 0.04 eV for N (1%; 8 molecules; 0.02 eV in the final-state part alone), 0.05 eV for C (1%; 10 molecules; 0.03 eV in the final-state part alone), 0.04 eV for Ga (2%; 4 molecules; 0.29 eV in the final-state part alone), 0.04 eV for In (2%; 3 molecules; 0.08 eV in the final-state part alone) and 0.14 eV for Zn (6%; 3 molecules; 0.29 eV in the final-state part alone). In tests on a few insulators and semiconductors, a line moved by 0.03 eV on average and 0.16 at most with the holes twice as far apart, at the same coverage (21 holes, in PBEsol); by 0.03 eV on average and 0.10 at most with a thicker slab (9 holes, in PBEsol); by 0.01 eV on average and 0.08 at most with a finer k-mesh (15 holes, in PBEsol); by 0.03 eV on average and 0.13 at most with a cutoff of 600 eV and exact projectors (9 holes, in r²SCAN). Between our thin slabs of one compound, the distance of the substrate's own lines from each other varies by up to about 0.4 eV (0.7 in SrTiO₃). No shift of a surface species from a free molecule was checked against measurements, and such a one also has the error of the face's vacuum level. The lines are for this coverage, and include the field of the species in the other cells. In three PBEsol tests outside metals, a quarter of the coverage moved a line by 0.14 to 0.37 eV, or 14 to 27% of the species' change to the vacuum level. A line also depends on its structure: bonds 0.02 Å shorter moved one molecule's Hf 4f by 0.22 eV.", "substrate": {"about": "Its own lines are of a hole on one atom near the clean slab's middle, which is only 5 Å under its outermost atoms, moved by their initial-state shifts to the mean of that element's atoms there.", "binding_energy_eV": {"In 3d5/2": {"r²SCAN": 448.97, "HSE06": 449.05, "PBEsol": 448.82}, "Ga 2p3/2": {"r²SCAN": 1121.72, "HSE06": 1121.84, "PBEsol": 1121.49}, "Zn 2p3/2": {"r²SCAN": 1025.85, "HSE06": 1025.97, "PBEsol": 1025.75}, "O 1s": {"r²SCAN": 534.55, "HSE06": 534.54, "PBEsol": 534.64}}, "standard_deviation_of_those_atoms'_levels_in_r²SCAN_eV": {"In": 0.35, "Ga": 0.36, "Zn": 0.21, "O": 0.43}, "electronic_permittivity_in_the_slab's_middle_in_r²SCAN": 4.0, "change_of_the_vacuum_level_from_the_clean_face's_in_r²SCAN_eV": -0.61}, "lines": [{"line": "Sn 3d5/2", "atom": "Sn1", "which_is": "Sn in C3H10NOSn, bonded to O, C and N, and to 2 O of the surface", "atoms_like_it_with_itself": 1, "bond_lengths_ang": {"O": [2.09], "C": [2.13], "N": [2.19], "surface O": [2.06, 2.06]}, "height_over_the_clean_face's_outermost_heavy_atom_ang": 0.6, "binding_energy_eV": {"r²SCAN": 491.63, "HSE06": 491.77, "PBEsol": 491.38}, "shifts": [{"from": "free SnMe(NMe2)3's Sn bonded to 3 N and C", "eV": {"r²SCAN": 0.16, "HSE06": 0.22, "PBEsol": 0.04}, "initial-state_part_in_r²SCAN_eV": 0.99, "final-state_part_in_r²SCAN_eV": -0.83}], "in_r²SCAN": {"bader_charge_without_and_with_the_hole_e": [2.18, 2.4], "species'_gain_of_bader_electrons_with_the_hole": 0.36, "correction_for_the_hole's_images_already_included_eV": 2.95}}, {"line": "O 1s", "atom": "O2", "which_is": "O in C3H10NOSn, bonded to H and Sn, and to Ga of the surface", "atoms_like_it_with_itself": 1, "bond_lengths_ang": {"H": [0.97], "Sn": [2.09], "surface Ga": [2.25]}, "height_over_the_clean_face's_outermost_heavy_atom_ang": -0.1, "binding_energy_eV": {"r²SCAN": 536.41, "HSE06": 536.43, "PBEsol": 536.34}, "shifts": [{"from": "the substrate's own line", "eV": {"r²SCAN": 1.86, "HSE06": 1.89, "PBEsol": 1.7}, "initial-state_part_in_r²SCAN_eV": 0.84, "final-state_part_in_r²SCAN_eV": 1.02}, {"from": "free H2O's O bonded to 2 H", "eV": {"r²SCAN": -3.49, "HSE06": -3.47, "PBEsol": -3.56}, "initial-state_part_in_r²SCAN_eV": 0.01, "final-state_part_in_r²SCAN_eV": -3.5}], "in_r²SCAN": {"bader_charge_without_and_with_the_hole_e": [-1.28, null], "species'_gain_of_bader_electrons_with_the_hole": 0.24, "correction_for_the_hole's_images_already_included_eV": 2.86}}, {"line": "N 1s", "atom": "N3", "which_is": "N in C3H10NOSn, bonded to 2 C and Sn, and to Ga of the surface", "atoms_like_it_with_itself": 1, "bond_lengths_ang": {"C": [1.48, 1.48], "Sn": [2.19], "surface Ga": [2.0]}, "height_over_the_clean_face's_outermost_heavy_atom_ang": 0.5, "binding_energy_eV": {"r²SCAN": 403.93, "HSE06": 404.04, "PBEsol": 404.03}, "shifts": [{"from": "free SnMe(NMe2)3's N bonded to 2 C and Sn", "eV": {"r²SCAN": 0.7, "HSE06": 0.74, "PBEsol": 0.63}, "initial-state_part_in_r²SCAN_eV": 1.73, "final-state_part_in_r²SCAN_eV": -1.03}], "in_r²SCAN": {"bader_charge_without_and_with_the_hole_e": [-1.28, -1.2], "species'_gain_of_bader_electrons_with_the_hole": 0.28, "correction_for_the_hole's_images_already_included_eV": 2.98}}, {"line": "C 1s", "atom": "C4", "which_is": "C in C3H10NOSn, bonded to 3 H and N", "atoms_like_it_with_itself": 2, "bond_lengths_ang": {"H": [1.09, 1.09, 1.1], "N": [1.48]}, "height_over_the_clean_face's_outermost_heavy_atom_ang": 1.1, "binding_energy_eV": {"r²SCAN": 290.67, "HSE06": 290.73, "PBEsol": 290.57}, "shifts": [{"from": "free SnMe(NMe2)3's C bonded to 3 H and N", "eV": {"r²SCAN": -0.2, "HSE06": -0.16, "PBEsol": -0.28}, "initial-state_part_in_r²SCAN_eV": 0.68, "final-state_part_in_r²SCAN_eV": -0.88}], "in_r²SCAN": {"bader_charge_without_and_with_the_hole_e": [0.34, -0.78], "species'_gain_of_bader_electrons_with_the_hole": 0.17, "range_of_the_like_atoms'_initial-state_shifts_from_this_one_eV": [0.0, 0.22], "correction_for_the_hole's_images_already_included_eV": 3.05}}, {"line": "C 1s", "atom": "C5", "which_is": "C in C3H10NOSn, bonded to 3 H and Sn", "atoms_like_it_with_itself": 1, "bond_lengths_ang": {"H": [1.09, 1.09, 1.09], "Sn": [2.13]}, "height_over_the_clean_face's_outermost_heavy_atom_ang": 2.6, "binding_energy_eV": {"r²SCAN": 289.7, "HSE06": 289.82, "PBEsol": 289.69}, "shifts": [{"from": "free SnMe(NMe2)3's C bonded to 3 H and Sn", "eV": {"r²SCAN": -0.23, "HSE06": -0.17, "PBEsol": -0.3}, "initial-state_part_in_r²SCAN_eV": 0.59, "final-state_part_in_r²SCAN_eV": -0.82}], "in_r²SCAN": {"bader_charge_without_and_with_the_hole_e": [-0.45, -1.22], "species'_gain_of_bader_electrons_with_the_hole": 0.25, "correction_for_the_hole's_images_already_included_eV": 3.21}}, {"line": "O 1s", "atom": "O6", "which_is": "surface O bonded to Zn and Ga, and to Sn of the species", "atoms_like_it_with_itself": 1, "bond_lengths_ang": {"Zn": [1.9], "Ga": [1.96], "species Sn": [2.06]}, "height_over_the_clean_face's_outermost_heavy_atom_ang": -0.5, "binding_energy_eV": {"r²SCAN": 534.96, "HSE06": 534.95, "PBEsol": 535.08}, "shifts": [{"from": "the substrate's own line", "eV": {"r²SCAN": 0.41, "HSE06": 0.42, "PBEsol": 0.43}, "initial-state_part_in_r²SCAN_eV": 0.09, "final-state_part_in_r²SCAN_eV": 0.32}], "in_r²SCAN": {"bader_charge_without_and_with_the_hole_e": [-1.27, -0.78], "correction_for_the_hole's_images_already_included_eV": 2.83}}, {"line": "Ga 2p3/2", "atom": "Ga7", "which_is": "surface Ga bonded to 4 O, and to O of the species", "atoms_like_it_with_itself": 1, "bond_lengths_ang": {"O": [1.87, 1.88, 1.89, 1.96], "species O": [2.25]}, "height_over_the_clean_face's_outermost_heavy_atom_ang": -2.3, "binding_energy_eV": {"r²SCAN": 1122.23, "HSE06": 1122.4, "PBEsol": 1121.98}, "shifts": [{"from": "the substrate's own line", "eV": {"r²SCAN": 0.51, "HSE06": 0.55, "PBEsol": 0.49}, "initial-state_part_in_r²SCAN_eV": 0.35, "final-state_part_in_r²SCAN_eV": 0.16}], "in_r²SCAN": {"bader_charge_without_and_with_the_hole_e": [1.92, 2.29], "correction_for_the_hole's_images_already_included_eV": 2.66}}, {"line": "Ga 2p3/2", "atom": "Ga8", "which_is": "surface Ga bonded to 3 O, and to N of the species", "atoms_like_it_with_itself": 1, "bond_lengths_ang": {"O": [1.82, 1.84, 1.9], "species N": [2.0]}, "height_over_the_clean_face's_outermost_heavy_atom_ang": -1.5, "binding_energy_eV": {"r²SCAN": 1122.29, "HSE06": 1122.42, "PBEsol": 1122.03}, "shifts": [{"from": "the substrate's own line", "eV": {"r²SCAN": 0.57, "HSE06": 0.58, "PBEsol": 0.54}, "initial-state_part_in_r²SCAN_eV": 0.41, "final-state_part_in_r²SCAN_eV": 0.16}], "in_r²SCAN": {"bader_charge_without_and_with_the_hole_e": [1.84, 2.21], "correction_for_the_hole's_images_already_included_eV": 2.76}}, {"line": "O 1s", "atom": "O9", "which_is": "surface O bonded to Ga and In, and to Sn of the species", "atoms_like_it_with_itself": 1, "bond_lengths_ang": {"Ga": [1.97], "In": [2.07], "species Sn": [2.06]}, "height_over_the_clean_face's_outermost_heavy_atom_ang": -0.4, "binding_energy_eV": {"r²SCAN": 535.05, "HSE06": 535.06, "PBEsol": 535.12}, "shifts": [{"from": "the substrate's own line", "eV": {"r²SCAN": 0.5, "HSE06": 0.52, "PBEsol": 0.47}, "initial-state_part_in_r²SCAN_eV": 0.24, "final-state_part_in_r²SCAN_eV": 0.26}], "in_r²SCAN": {"bader_charge_without_and_with_the_hole_e": [-1.28, -0.79], "correction_for_the_hole's_images_already_included_eV": 2.8}}], "agreement_of_the_functionals": {"shifts_whose_sign_they_agree_on": 9, "shifts_whose_sign_they_disagree_on": 0, "other_shifts_within_0.1_eV_of_zero_in_one_or_more": 1, "their_mean_span": "0.10 eV, or 11% of the shifts' mean size"}, "clean_face's_top_atoms'_binding_energies_in_r²SCAN_eV": ["O bonded to H, Ga and In, 2.7 Å deep: 535.99", "O bonded to H, Ga and In, 0.3 Å deep: 537.20", "Ga bonded to 4 O, 2.0 Å deep: 1121.90", "Ga bonded to 4 O, 2.5 Å deep: 1122.23", "O bonded to H and Ga, 0.0 Å deep: 536.09", "O bonded to H and Ga, 0.4 Å deep: 536.46", "O bonded to H and 2 Zn, 1.8 Å deep: 536.45", "O bonded to H, In and Zn, 0.5 Å deep: 535.83", "Ga bonded to 5 O, 1.8 Å deep: 1122.26"], "structure": {"about": "In Å, with z along the outward normal. The atoms with lines are numbered, and the rest of the species and the slab's nearest atoms follow.", "cell_ang": [[10.829, 0.0, 0.0], [0.318, 10.751, 0.0], [0.0, 0.0, 25.0]], "atoms": ["Sn1 0.00 0.00 0.00", "O2 -1.13 -1.64 -0.62", "N3 -1.95 1.01 -0.04", "C4 -3.06 0.22 0.53", "C5 0.50 -0.08 2.07", "O6 0.74 1.61 -1.05", "Ga7 -1.32 -1.65 -2.86", "Ga8 -2.13 1.22 -2.01", "O9 1.62 -0.79 -0.99", "H 1.31 -0.80 2.20", "H -0.36 -0.38 2.66", "H 0.84 0.90 2.39", "C -1.86 2.28 0.70", "H -1.84 2.09 1.78", "H -0.95 2.82 0.43", "H -2.72 2.92 0.48", "H -3.20 -0.70 -0.04", "H -2.86 -0.03 1.57", "H -3.98 0.81 0.48", "H -0.54 -2.41 -0.64", "O -3.87 0.73 -2.20", "O -1.58 2.92 -2.45", "O -3.14 -2.07 -3.03", "O -0.73 0.12 -2.65", "O 0.06 -2.93 -2.66", "Zn 0.28 3.30 -1.79", "O -0.89 -1.68 -4.78", "Ga 1.26 0.41 -2.51", "In 2.47 -2.38 -2.00", "H -1.03 -5.74 -0.14", "H -4.17 0.84 -3.12", "O -3.90 4.49 -1.10", "O -0.27 -5.76 -0.73", "O 2.04 -0.87 -3.68", "O 2.32 1.70 -3.38", "H 2.84 2.36 -2.87", "O -2.59 0.79 -4.87", "Zn -0.48 -4.74 -2.41", "H 4.69 -0.90 -1.31", "In 0.97 -2.78 -4.68", "H 1.74 -4.56 -0.49", "H -4.08 5.41 -0.91", "Ga -1.10 -0.03 -5.61", "In -3.19 -3.65 -4.50"]}, "run_times": ["the ground state of a slab in VASP, in PBEsol and then r²SCAN and then HSE06, with its answer to a field (120 atoms): 1,870 s on 16 vCPUs (Intel Xeon).", "a core hole of a slab in VASP, in PBEsol and then r²SCAN and then HSE06, 9 runs (120 atoms): 827 to 1,477 s each on 16 vCPUs (AMD EPYC, Intel Xeon)."]}